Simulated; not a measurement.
{"formula": "Ca3Ge2As4", "space_group": "P2_1/c", "property": "point defect", "of": {"defect": "As vacancy", "site": ["As", "4e", 0.0027, 0.5595, 0.7453]}, "method": {"name": "r²SCAN supercell at one k-point, searched from several starting structures in PBEsol, corrected for its size, and set against HSE06's band edges", "program": "VASP 6.6.1, with our DFT code for the band edges and the permittivity, and pydefect 0.10.1 for the correction"}, "caution": "Some of these results are doubtful; see the notes after them.", "structure": {"cell": {"a": 7.311, "b": 17.932, "c": 7.271, "beta": 111.66}, "sites": [["Ca", "4e", 0.2176, 0.1833, 0.0127], ["Ca", "4e", 0.2556, 0.0583, 0.5115], ["Ca", "4e", 0.2627, 0.5616, 0.5022], ["Ge", "4e", 0.2096, 0.6271, 0.0311], ["Ge", "4e", 0.3185, 0.7409, 0.9205], ["As", "4e", 0.0027, 0.5595, 0.7453], ["As", "4e", 0.03, 0.6862, 0.2238], ["As", "4e", 0.4857, 0.1954, 0.7684], ["As", "4e", 0.4946, 0.0659, 0.2526]], "relaxed_in": "r²SCAN", "starting_structure": "a measured one from the Crystallography Open Database"}, "values": {"host_band_gap_eV": 1.22, "stable_charges": [1, 0], "further_charges_may_be_stable": true, "transition_levels": [{"charges": "+1/0", "above_valence_band_eV": 1.18, "below_conduction_band_eV": 0.04, "kind": "shallow donor"}], "formation_energy_with_fermi_level_at_valence_band_top_eV": {"+1": 0.61, "0": 1.79}, "formation_energy_with_fermi_level_in_mid_gap_eV": 1.22, "growth_for_these_energies": {"favours_the_defect": "most", "chemical_potentials_from_elements_at_0_K_eV": {"As": -0.64}, "in_equilibrium_with": ["elemental Ge", "solid Ca₄GeAs₄ (structure by analogy)"]}, "opposite_growth": {"chemical_potentials_from_elements_at_0_K_eV": {"As": 0.0}, "in_equilibrium_with": ["elemental As"], "adds_to_formation_energy_eV": 0.64}}, "ground_state": {"method": "r²SCAN", "program": "our DFT code", "energy_above_hull_meV_per_atom": 0, "magnetic_order": "none"}, "notes_on_the_results": {"notes": ["Charges from +3 to −1 were calculated, in a supercell of 108 atoms whose images lie 12.1 Å apart. There, at one mean-value k-point, away from Γ, VASP relaxed nine defect structures with PBEsol, and then, with r²SCAN, the best at each charge that the defect held. A relaxation stops, often at its first step in the second functional, once it is predicted to gain under 4 meV more in the first or 8 meV in the second, and that gain is counted. One that runs out of steps may have up to 50 meV left. The size correction (after Kumagai and Oba) uses a static permittivity of 16.3 to 17.7 by axis. Of three sites it is on the one that is lowest at a charge of +1, by 0.38 and 0.48 eV in PBEsol. Its other charges were started only there, and on another site its levels may differ. Of the four sites that As has, only three were calculated.", "Aligned by the mean electrostatic potential, HSE06's valence-band top lies 0.16 eV below r²SCAN's, and its conduction-band bottom 0.14 eV above r²SCAN's, whose gap is 0.92 eV with the supercell's settings. Unless it is said below, a deep level stays put while those edges move, so its depth changes by that edge's shift.", "The level (+1/0) is shallow: no deeper state of its electron was found by a search that began in PBEsol, and a hydrogen-like model with a calculated band mass of 0.76 free-electron masses binds it by roughly 0.036 eV.", "At a charge of +1, its nearest Ge (at first 2.40 Å away) moves about 0.3 Å inwards.", "A separate search, for the crystal's doping limits, found this defect lower, with a formation energy at the valence-band top of 1.72 eV at a charge of −1, though perhaps on another site. So a stable charge or a level may be missing or wrong here.", "The remaining notes are on the crystal's structure and ground state.", "At its size, the gap in r²SCAN is typically 20 to 40% too narrow, by our tests, and can be under half the real one."], "on_the_method": {"known_error": "This sort of defect wasn't checked systematically, but donors' levels deeper than 0.1 eV were 0.4 eV from measured ones on average, and anion vacancies' 0.6 eV; formation energies were 0.5 eV off for Schottky and Frenkel pairs, nearly all in halides, and a like calculation of neutral oxygen vacancies was 0.8 eV off."}}, "run_times": {"this_property": ["Our DFT code, r²SCAN single point (36 atoms, 12 k-points): 30 s on 4 vCPUs (AMD EPYC).", "Our DFT code, HSE06 single point with band energies (36 atoms, 10 k-points, bands at 2 k-points): 5.3 min on 32 vCPUs (Intel Xeon).", "Our DFT code, r²SCAN single point with band energies (36 atoms, 24 k-points, bands at 4 k-points): 18 s on 16 vCPUs (AMD EPYC).", "Our DFT code, r²SCAN DFPT Γ-point phonons, permittivity and Born charges with their ground state (36 atoms, 24 k-points, 50-point k-mesh for the density and further k-points of its own for the field's response): 17 min on 16 vCPUs (Intel Xeon).", "pydefect, finite-size charge corrections, 8 runs: 2 to 4 s each on 4 vCPUs (AMD EPYC), summing to 24 s.", "Its runs, timed or not, include those on the perfect crystal, and any on an element, but not those behind its hull of competing phases."]}}